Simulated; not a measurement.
{"formula": "AlPS4", "space_group": "P222", "property": "Seebeck coefficient against doping and temperature", "of": {"carriers": "electrons"}, "method": {"name": "Boltzmann equation at a constant relaxation time, on r²SCAN's bands with spin–orbit coupling and without rVV10", "program": "The DFT code and BoltzTraP2 26.3.1", "known_error": "In our only tests with gaps over 1 eV in r²SCAN, on three oxides and TiCoSb, whose gaps reach 2.2 eV, it fell short of all 14 measured coefficients, typically by a third. Our checks add no k-points between the lines that a note describes, so a value can occasionally be off by several times what they show, above all where many bands cross near an edge, as in a supercell."}, "notes": ["Each mass is that of one parabolic band with as many electrons and the same conductivity or Seebeck coefficient.", "The values without an axis are for grains of all orientations side by side.", "While one sign of carrier conducts, the coefficient depends on how the relaxation time changes with energy, and not on its length. The second set of values has scattering in proportion to the density of states, which in doped crystals missed measurements by more, nearly always falling short, and sometimes had the wrong sign.", "The highest power factor is sought among the dopings of 10¹⁷ to 10²¹ per cm³ that give the coefficient the carriers' own sign, and leave the Fermi level within 0.5 eV of the gap.", "Doping only moves the Fermi level in the static crystal's bands, which is crude at 10²¹ per cm³. Phonon drag and polarons are left out, and whether the crystal can be so doped or so heated isn't calculated.", "The remaining notes are on the crystal's structure and ground state.", "A real form can lie above another if it is made at high pressure or temperature. DFT can also misrank two forms, as r²SCAN puts rutile above anatase, and hcp Co above bcc.", "The gap in r²SCAN+rVV10 is typically 20 to 30% too narrow, by our tests."], "caution": "The crystal's structure or ground state is in some doubt; see the notes after the results.", "structure": {"cell": {"a": 5.639, "b": 5.643, "c": 9.51}, "sites": [["Al", "1a", 0, 0, 0], ["Al", "1f", 0.5, 0, 0.5], ["P", "1b", 0.5, 0, 0], ["P", "1h", 0.5, 0.5, 0.5], ["S", "4u", 0.275, 0.2076, 0.8816], ["S", "4u", 0.2889, 0.2761, 0.3838]], "relaxed_in": "r²SCAN+rVV10", "starting_structure": "a measured one from the Crystallography Open Database"}, "values": {"net_doping_per_cm3": [1e+18, 1e+19, 1e+20, 1e+21], "seebeck_coefficient_microvolt_per_K": {"300 K": [-664, -466, -272, -96], "600 K": [-736, -538, -340, -146], "900 K": [-767, -568, -370, -171]}, "seebeck_coefficient_with_scattering_by_density_of_states_microvolt_per_K": {"300 K": [-607, -410, -225, -74], "600 K": [-702, -504, -308, -122], "900 K": [-744, -545, -348, -154]}, "seebeck_coefficient_by_axis_microvolt_per_K": {"a": {"300 K": [-662, -464, -270, -95], "600 K": [-735, -536, -339, -145], "900 K": [-764, -566, -368, -168]}, "b": {"300 K": [-672, -474, -281, -96], "600 K": [-740, -542, -344, -148], "900 K": [-776, -578, -380, -184]}, "c": {"300 K": [-657, -460, -268, -102], "600 K": [-735, -537, -339, -144], "900 K": [-759, -560, -362, -159]}}, "conductivity_over_relaxation_time_1e18_per_ohm_m_s": {"300 K": [0.012, 0.12, 1.2, 11], "600 K": [0.01, 0.1, 1.0, 9.6], "900 K": [0.0091, 0.091, 0.9, 8.4]}, "conductivity_over_relaxation_time_by_axis_1e18_per_ohm_m_s": {"a": {"300 K": [0.022, 0.22, 2.2, 19], "600 K": [0.019, 0.19, 1.9, 18], "900 K": [0.017, 0.17, 1.7, 15]}, "b": {"300 K": [0.0081, 0.081, 0.79, 7.8], "600 K": [0.0074, 0.074, 0.73, 6.9], "900 K": [0.0067, 0.067, 0.66, 6.3]}, "c": {"300 K": [0.0053, 0.053, 0.51, 4.6], "600 K": [0.0046, 0.046, 0.46, 4.3], "900 K": [0.0039, 0.039, 0.39, 3.6]}}, "fermi_level_above_the_conduction_band_bottom_eV": {"300 K": [-0.13, -0.07, -0.01, 0.09], "600 K": [-0.32, -0.21, -0.08, 0.06], "900 K": [-0.53, -0.35, -0.17, 0.03]}, "conductivity_mass_in_electron_masses": {"300 K": [2.4, 2.4, 2.4, 2.7], "600 K": [2.7, 2.7, 2.7, 2.9], "900 K": [3.1, 3.1, 3.1, 3.4]}, "seebeck_mass_in_electron_masses": {"300 K": [3.7, 3.7, 3.8, 3.4], "600 K": [3.3, 3.3, 3.2, 2.9], "900 K": [2.8, 2.8, 2.7, 2.5]}, "highest_power_factor_over_relaxation_time_1e10_W_per_m_K2_s": {"300 K": 12, "600 K": 21, "900 K": 25}, "doping_at_that_power_factor_per_cm3": {"300 K": 4e+20, "600 K": 7e+20, "900 K": 8e+20}, "seebeck_coefficient_at_that_power_factor_microvolt_per_K": {"300 K": -157, "600 K": -174, "900 K": -188}, "gap_of_these_bands_eV": 2.89}, "ground_state": {"method": "r²SCAN+rVV10", "program": "dft", "energy_above_hull_meV_per_atom": 23, "magnetic_order": "none"}, "notes_on_the_results": {"notes": ["The bands have a gap of 2.89 eV, against a gap of 2.89 eV without spin–orbit coupling.", "Within 0.3 eV of their bottom, the conduction bands have minima at a point near k = (0.5, 0.4, 0) (2 valleys), at the zone-boundary point k = (0.5, 0.5, 0) (one valley, 0.08 eV higher) and at Γ (one valley, 0.19 eV higher). Here k is in the reciprocal axes of the conventional cell. Valleys with a barrier of under 15 meV between them count as one. Where two bands cross, the interpolation can make the crossing look like a valley.", "The sums count the calculated bands' states within 1.2 eV of the band edges, with BoltzTraP2's limit on the Fermi function's argument (fd._FD_XMAX) set to 60. For the second set, our script finds the mean squared velocity at each energy in bins of 0.005 meV, on up to eight randomly shifted k-meshes.", "BoltzTraP2 interpolated the bands from 321 k-points that symmetry leaves distinct, and misses further points near the edges by about 1 meV. The crystal's lattice planes lie up to 9.5 Å apart, so each k-point near a band edge was put on a line of 12 across the zone, at right angles to those planes. As a check, the sums were repeated with lines of half as many, and with a Fourier series that is smoother from one line to the next, each time with other random shifts. That changes the given tables of Seebeck coefficients and conductivities by 1% or less, with a coefficient's size taken as at least 86 μV/K and at most 500.", "The remaining notes are on the crystal's structure and ground state.", "Its volume ends 5% larger than in the measured structure from which it began, which is beyond the usual error.", "The crystal lies 23 meV per atom above another structure of this formula, one built by analogy with a form of GaPS₄, in space group P2_1/c."]}, "run_times": {"this_property": ["r²SCAN single point, 2 runs (12 atoms): 9 s (36 k-points) and 13 s (120 k-points) on 4 vCPUs (AMD EPYC).", "r²SCAN single point with band energies (12 atoms, 36 k-points, bands at 74 k-points): 8 s on 16 vCPUs (AMD EPYC).", "r²SCAN single point with band energies (12 atoms, 36 k-points, bands at 22 k-points): 13 s on 4 vCPUs (AMD EPYC).", "r²SCAN+SOC single point with band energies, 3 runs (12 atoms, 36 k-points): from 10 s (bands at 14 k-points) to 22 s (bands at 129 k-points) on 16 vCPUs (AMD EPYC), summing to 46 s.", "r²SCAN+SOC single point with band energies (12 atoms, 36 k-points, bands at 190 k-points): 2.1 min on 16 vCPUs (Intel Xeon).", "BoltzTraP2, band interpolation and Boltzmann transport, 3 runs (12 atoms, 26 bands): from 25 s (321 irreducible k-points) to 31 s (174 irreducible k-points) on 4 vCPUs (AMD EPYC), summing to 85 s.", "BoltzTraP2, band interpolation and search for valleys (12 atoms, 26 bands, 137 irreducible k-points): 2 s on 4 vCPUs (Intel Xeon).", "Together these used 56 vCPU-minutes."]}}